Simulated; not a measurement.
{"title": "Selective deposition: the packing of a layer of Hthd [2,2,6,6-tetramethyl-3,5-heptanedione (enol)] on amorphous HfO₂ with 6.7 OH per nm²", "series": [{"series": "Selective deposition: a layer of Hthd [2,2,6,6-tetramethyl-3,5-heptanedione (enol)] on each surface", "what_changes": "the surface"}, {"series": "Selective deposition: a layer of each inhibitor on amorphous HfO₂ with 6.7 OH per nm²", "what_changes": "the inhibitor"}], "layer": "a layer of C₁₁H₁₉O₂ from Hthd, held by O–Hf bonds, in place of some of the face's OH", "equation": "Hthd + OH* → C₁₁H₁₉O₂* + H₂O", "notation": "A star marks what is bound to the surface.", "method": {"slab": "The slab was cut from a glass that the learned potential PET-MAD-S 1.6 quenched from the melt, and that r²SCAN+rVV10 relaxed to zero stress. Its lower part is held, and carries three split water molecules. That potential placed the water, and annealed the slab, and r²SCAN+rVV10 then chose among several forms. For this record DFT relaxed all but the 49 held atoms of the slab's 105 (Hf₂₈H₁₄O₆₃), in a periodic cell of 11.05 by 10.82 Å at 92° (1.19 nm²) that is 32.5 Å high.", "dft": "Plane-wave PAW DFT, with a cutoff of 540 eV (around which the plane waves fade out), the Γ point alone, Gaussian smearing of 0.01 eV and a dipole correction. Each gas is one molecule in a box, at the same cutoff. Structures were converged on r²SCAN+rVV10's own forces, nearly always to 0.04 eV/Å, and to 0.1 unless a doubt says otherwise, by our optimiser, in which a learned potential only chooses the next point. Each energy is then a single point with a search for lower electronic states, magnetic ones included. The values in HSE06-D3(BJ), optB88-vdW, rev-vdW-DF2 and ωB97M-V are such single points on r²SCAN+rVV10's structures, and not those methods' own minima or saddles.", "form": "Its form is the product of a first reaction on the clean face: condensation of its O–H with the face's O–H group. Our rule on r²SCAN+rVV10's rates picked it as the likeliest to last, of the forms that were calculated.", "search": "Molecules were added one at a time, from 261 starts in all, which the potential PET-MAD (PET-MAD-S 1.6, learned from r²SCAN without spin), with D3(BJ) added, relaxed and ranked. In that search each took the lowest site that was left, and the earlier ones kept theirs, though DFT may have preferred other sites at each coverage. The best were also annealed from 450 K with a second learned potential. At each listed coverage DFT took a few steps from the best few of each search, and relaxed the lowest. A lower packing may exist."}, "known_errors": ["This method's transition states missed our check against measurements: r²SCAN+rVV10 put 18 of 19, mostly of small molecules on silicon and metals, lower against the gas than experiments do, and was off by 0.38 eV on average (76% of their mean size, or 3.7 decades in a rate at 250 °C), and rev-vdW-DF2 by 0.30 eV (59%). A second check judged r²SCAN+rVV10's mean errors by pass marks that we fixed beforehand. Its measurements are mostly of small molecules, and its desorptions mostly of weakly bound ones, near 200 K. The 55 free-energy barriers to desorption from metals were 22% off, mostly too high, which passes, but is no better than guessing one value for all (rev-vdW-DF2 was 30% off, mostly too low, and misses). Without Au and Ag r²SCAN+rVV10's error is 32%, which would miss. The 31 on bare oxides and graphite were 18% off, which passes (rev-vdW-DF2 was 29% off, and misses). The 20 prefactors of desorption were 1.5 decades off, mostly too high, which only just passes, but is no better than guessing one value for all. The 16 free-energy barriers to a first reaction on metals were 26% off, mostly too low, which misses (rev-vdW-DF2 was 26% off, mostly too low, and misses). The 14 free-energy barriers to a layer's decomposition on metals were 51% off, mostly too high, which misses, and is no better than guessing one value for all (rev-vdW-DF2 was 50% off, and misses). The worst was four times too high, in a perfect layer that left its fragments no free site, and 3 more layers gave no value. The 10 chances that a precursor reacts at a collision were 4.2 decades off, too high in 8, which misses, and is no better than guessing one value for all (rev-vdW-DF2 was 4.0 decades off, too high in 8, and misses). About half of those references are our estimates from the dose that saturates a face, whereas the calculation is for its best site. The 12 chances that H₂ or CH₄ reacts at a collision with a metal were 1.6 decades off, too high in 12, which passes (rev-vdW-DF2 was 1.0 decades off, too high in 10, and passes). The 43 full layers' densities were 27% off, which misses. On metals the outcome was right for 42 of 43 molecules that react on heating, and 18 of 27 that leave whole, which misses. Another 5 of its slowest cases hadn't ended. No rate was checked for a precursor of Mo, Ru or Hf, on a native oxide, or for any precursor on a layer.", "Of 30 random early layers that were searched again, twice as hard and from another seed, 28 (nine on conductors) were compared in r²SCAN+rVV10, as the other two had since been given another form. The full layer's count changed in 10 (36%), by one molecule in seven and by two in three, so its density is rough. At the same coverage the mean energy of adding moved by 0.05 eV on average (4% of its mean size), either way. The first molecule's moved by over 0.1 eV in five, and by 0.69 eV (32%) at most.", "This is one patch of 1.2 nm² of one glass, whose sites differ from each other and from other patches'.", "Every molecule takes one form, that of the first on the clean face, and counts only if it lies about as close to the face as that. Later reactions, such as further bonds to the face or cross-links, are left out, as are the barriers to adding each molecule. The cell holds a whole number of molecules, so the density comes in steps of 0.84 per nm². A real layer has disorder and gaps that so small a cell can't show.", "Energies are electronic ones, extrapolated to no smearing, with no zero-point, thermal or entropy terms and no spin–orbit coupling. They hold for this slab and coverage, and the slab's size wasn't varied for this case.", "These are calculated steps on ideal slabs, and no forecast of whether or where a film grows, even where the methods agree. A rule that we built on such steps called 22 of 50 published cases of selective deposition rightly (44%), where always saying “no selectivity” gets 25."], "coverages": {"about": "An energy of adding is the equation's, for each molecule that was added since the row before, and is negative where that is favourable. Heights are those of each molecule's top atom above the clean face's four highest heavy atoms. The hidden share and the widest opening (a circle's diameter) are of the molecules' van der Waals spheres, seen from straight above. The spacing is the mean distance to the nearest molecule's foot. Charges are Bader's, for each molecule's largest fragment. All but the energies are r²SCAN+rVV10's.", "in_order": [{"molecules": 0, "per_nm2": 0.0, "protons_on_the_face": {"O–H": 8}, "dipole_e_Å": 0.45, "levels_from_the_vacuum_eV": {"highest_filled": -5.68, "lowest_empty": -1.4}}, {"molecules": 1, "per_nm2": 0.8, "energy_of_adding_eV": {"r²SCAN+rVV10": -0.89, "rev-vdW-DF2": -0.72, "optB88-vdW": -0.99, "HSE06-D3(BJ)": -0.93, "ωB97M-V": -1.01}, "bonds_to_the_face": {"O–Hf": {"for_each_molecule": 2.0, "mean_Å": 2.18}}, "hydrogen_bonds": {"the face's O–H to its O": {"for_each_molecule": 2.0, "mean_Å": 2.01}}, "heights_Å": [4.9], "spacing_Å": 10.8, "hidden_share": 0.46, "widest_opening_Å": 5.1, "charge_e": -0.72, "protons_on_the_face": {"O–H": 7}, "dipole_e_Å": 0.99, "levels_from_the_vacuum_eV": {"highest_filled": -5.02, "lowest_empty": -2.22}}, {"molecules": 2, "per_nm2": 1.7, "is": "the full layer", "bonds_to_the_face": {"O–Hf": {"for_each_molecule": 2.0, "mean_Å": 2.19}}, "hydrogen_bonds": {"the face's O–H to its O": {"for_each_molecule": 1.0, "mean_Å": 2.18}}, "heights_Å": [3.5, 5.8], "spacing_Å": 4.9, "hidden_share": 0.89, "widest_opening_Å": 1.5, "charge_e": -0.74, "protons_on_the_face": {"O–H": 6}, "dipole_e_Å": 1.25, "levels_from_the_vacuum_eV": {"highest_filled": -4.68, "lowest_empty": -2.02}}, {"molecules": 3, "per_nm2": 2.5, "is": "one more than the full layer", "bonds_to_the_face": {"O–Hf": {"for_each_molecule": 1.7, "mean_Å": 2.17}}, "hydrogen_bonds": {"the face's O–H to its O": {"for_each_molecule": 0.7, "mean_Å": 1.97}}, "heights_Å": [3.3, 5.3, 6.7], "spacing_Å": 4.4, "hidden_share": 0.99, "widest_opening_Å": 0.4, "charge_e": -0.75, "protons_on_the_face": {"O–H": 5}, "dipole_e_Å": 0.76, "levels_from_the_vacuum_eV": {"highest_filled": -4.9, "lowest_empty": -1.98}}]}, "full_layer": {"criterion": "By our own criterion the layer is full once further molecules would each gain over 1.1 eV less than the first, on average. That includes 0.1 eV, as its first molecule lies deeper than in the separate calculation on the clean face. The rest is, roughly and within bounds of our own, how much more weakly a molecule could bind and still be taken up and stay at 200 °C.", "molecules": 2, "per_nm2": 1.7, "count_by_each_method_among_the_listed_coverages": {"r²SCAN+rVV10": 2, "rev-vdW-DF2": 2, "optB88-vdW": 2, "HSE06-D3(BJ)": 2, "ωB97M-V": 2}}, "values": [{"quantity": "the energy of adding the first molecule", "eV": {"r²SCAN+rVV10": -0.89, "rev-vdW-DF2": -0.72, "optB88-vdW": -0.99, "HSE06-D3(BJ)": -0.93, "ωB97M-V": -1.01}, "agreement": "The slab's 5 methods with dispersion agree on the sign, and span 0.29 eV, or 33% of r²SCAN+rVV10's value."}, {"quantity": "the mean energy of adding a molecule, up to the full layer", "eV": {"r²SCAN+rVV10": -0.85, "rev-vdW-DF2": -0.65, "optB88-vdW": -1.02, "HSE06-D3(BJ)": -0.95, "ωB97M-V": -1.05}, "agreement": "The slab's 5 methods with dispersion agree on the sign, and span 0.40 eV, or 47% of r²SCAN+rVV10's value."}], "structure": {"about": "The full layer as r²SCAN+rVV10 relaxed it, in Å, without the hydrogens on carbon. The vacuum lies along +z.", "cell_in_the_plane": [[11.05, 0.0], [-0.3, 10.82]], "molecules": ["C 1.72 3.27 21.09; C 3.22 3.54 21.30; C 4.02 2.26 20.99; C 3.47 3.95 22.75; C 3.66 4.60 20.28; O 3.49 4.27 19.07; C 4.17 5.84 20.67; C 4.62 6.79 19.74; O 4.89 6.51 18.53; C 4.69 8.27 20.13; C 3.40 8.90 19.58; C 5.89 8.96 19.48; C 4.74 8.49 21.65", "C 8.57 6.28 20.55; C 8.94 6.07 19.07; C 8.16 4.86 18.56; C 10.45 5.79 18.94; C 8.55 7.33 18.27; O 7.62 7.21 17.42; C 9.22 8.52 18.58; C 8.93 9.82 18.13; O 8.01 10.09 17.31; C 9.73 11.00 18.73; C 11.23 10.78 18.46; C 9.46 11.06 20.24; C 9.30 12.32 18.09"], "atoms_of_the_face_that_they_are_bonded_to": "Hf 4.11 5.04 17.11; Hf 7.53 6.67 15.36; Hf 7.80 0.19 15.34"}, "run_times": ["search for a layer's packing with the learned potential PET-MAD and D3(BJ), 3 runs (137 to 201 atoms): 468 to 644 s each on 32 vCPUs (Intel Xeon).", "r²SCAN+rVV10 relaxation, with the learned potential PET-MAD choosing the steps, 3 runs (105 to 135 atoms): 23 to 800 s each on 16 vCPUs (AMD EPYC, Intel Xeon).", "r²SCAN+rVV10 single point, with a search for lower electronic states, 6 runs (105 to 195 atoms): 96 to 267 s each on 16 vCPUs (AMD EPYC, Intel Xeon).", "anneals by molecular dynamics, and relaxations with a learned potential, and not DFT, 3 runs (135 to 195 atoms): 59 to 224 s each on one shared H100.", "r²SCAN+rVV10 start of a relaxation, with the learned potential PET-MAD choosing the steps, 15 runs (135 to 195 atoms): 46 to 219 s each on 16 vCPUs (AMD EPYC, Intel Xeon).", "r²SCAN+rVV10 relaxation of a molecule in the DFT code, with the learned potential PET-MAD choosing the steps (33 atoms): 61 s on 16 vCPUs (Intel Xeon).", "r²SCAN+rVV10 single point of a molecule in the DFT code, with a search for lower electronic states (33 atoms): 50 s on 16 vCPUs (AMD EPYC).", "r²SCAN+rVV10 relaxation of a molecule in the DFT code, with the learned potential PET-MAD choosing the steps (3 atoms): 43 s on 8 vCPUs (Intel Xeon).", "r²SCAN+rVV10 single point of a molecule in the DFT code, with a search for lower electronic states (3 atoms): 43 s on 8 vCPUs (Intel Xeon).", "search for a layer's weakest molecule with the learned potential PET-MAD and D3(BJ) (169 atoms): 85 s on 16 vCPUs (Intel Xeon).", "rev-vdW-DF2 single point, with a search for lower electronic states, 4 runs (105 to 195 atoms): 49 to 422 s each on 16 vCPUs (AMD EPYC, Intel Xeon).", "optB88-vdW single point, with a search for lower electronic states, 4 runs (105 to 195 atoms): 69 to 220 s each on 16 vCPUs (AMD EPYC, Intel Xeon).", "HSE06-D3(BJ) single point, with a search for lower electronic states (105 atoms): 21 s on one H200.", "ωB97M-V single point, with a search for lower electronic states (105 atoms): 47 s on one H200.", "HSE06-D3(BJ) single point, with a search for lower electronic states (135 atoms): 25 s on one H100.", "ωB97M-V single point, with a search for lower electronic states, 3 runs (135 to 195 atoms): 1,943 to 4,048 s each on 16 vCPUs (AMD EPYC, Intel Xeon).", "HSE06-D3(BJ) single point, with a search for lower electronic states, 2 runs (165 to 195 atoms): 490 to 559 s each on 16 vCPUs (AMD EPYC).", "rev-vdW-DF2 single point of a molecule in the DFT code, with a search for lower electronic states (33 atoms): 84 s on 16 vCPUs (Intel Xeon).", "optB88-vdW single point of a molecule in the DFT code, with a search for lower electronic states (33 atoms): 25 s on 16 vCPUs (AMD EPYC).", "HSE06-D3(BJ) single point of a molecule in the DFT code, with a search for lower electronic states (33 atoms): 12 s on one H100.", "ωB97M-V single point of a molecule in the DFT code, with a search for lower electronic states (33 atoms): 19 s on one H100.", "rev-vdW-DF2 single point of a molecule in the DFT code, with a search for lower electronic states (3 atoms): 16 s on 8 vCPUs (Intel Xeon).", "optB88-vdW single point of a molecule in the DFT code, with a search for lower electronic states (3 atoms): 15 s on 8 vCPUs (Intel Xeon).", "HSE06-D3(BJ) single point of a molecule in the DFT code, with a search for lower electronic states (3 atoms): 15 s on 8 vCPUs (Intel Xeon).", "ωB97M-V single point of a molecule in the DFT code, with a search for lower electronic states (3 atoms): 48 s on 8 vCPUs (Intel Xeon)."]}